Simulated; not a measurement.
{"formula": "FrScS2", "space_group": "R-3m", "property": "spin–orbit splittings at the band edges", "method": {"name": "r²SCAN with spin–orbit coupling", "program": "dft", "known_error": "In our tests on 11 semiconductors with no atom heavier than tellurium, r²SCAN's split-off energies were typically 5% under the measured ones (in Carrier and Wei, arXiv:cond-mat/0403409), while its gaps are usually too narrow, and its spin splittings have had only one test against measurement (Sakano et al., arXiv:1205.3005)."}, "notes": ["The bands, and so the gap, were made self-consistent with spin–orbit coupling, with no atom moved.", "The crystal has an inversion, which with time reversal keeps every level twofold, so no band's spins are split.", "Coordinates of k are in the reciprocal axes of the conventional cell.", "The remaining notes are on the crystal's structure and ground state.", "Nearly all the compounds of Fr from which the hull is built are copies of like elements' compounds, so a missing competing phase is likelier than usual.", "The gap in r²SCAN+rVV10 is typically 20 to 30% too narrow, by our tests."], "values": {"r²SCAN_gap_without_the_coupling_eV": 1.94, "r²SCAN_gap_with_the_coupling_eV": 1.87, "valence_top_at": "Γ", "conduction_bottom_at": "zone-boundary point k = (0, 0.5, 1)", "valence_spin_splitting_meV": 0, "valence_spin_splitting_coefficient_α_eV_Å": 0, "conduction_spin_splitting_meV": 0, "conduction_spin_splitting_coefficient_α_eV_Å": 0}, "structure": {"cell": {"a": 3.881, "c": 24.186}, "sites": [["Fr", "3a", 0, 0, 0], ["Sc", "3b", 0, 0, 0.5], ["S", "6c", 0, 0, 0.2235]], "relaxed_in": "r²SCAN+rVV10", "starting_structure": "a guess, made by putting other elements into another crystal's structure, with its cell estimated from like compounds, by learned potentials and a fit to DFT's volumes"}, "ground_state": {"method": "r²SCAN+rVV10", "program": "dft", "energy_above_hull_meV_per_atom": 0, "magnetic_order": "none"}, "notes_on_the_results": {"notes": ["Without the coupling, the valence edge at Γ has three levels within 63 meV. With it, the second pair of levels there lies 105 meV lower than the first, and the third 222 meV lower. The closest fit to one threefold level has a split-off energy of 161 meV. That doesn't count as a value, since the fit misses one of the levels by 29 meV.", "Without the coupling, the conduction edge isn't a threefold level that lies clear of the other bands, so it gets no split-off energy."]}, "run_times": {"this_property": ["r²SCAN single point, 2 runs (4 atoms): 5 s (100 k-points) and 6 s (432 k-points) on 4 vCPUs (Intel Xeon).", "r²SCAN single point with band energies, 2 runs (4 atoms, 100 k-points): 6 s (bands at 26 k-points) and 8 s (bands at 80 k-points) on 4 vCPUs (Intel Xeon).", "r²SCAN+SOC single point with band energies (4 atoms, 100 k-points, with a search for the band edges over many further k-points): 18 s on 16 vCPUs (Intel Xeon).", "Together these used 6.5 vCPU-minutes."]}}